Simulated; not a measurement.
{"formula": "Pt3IrTe8", "space_group": "C2/m", "property": "one free layer's structure and bands, and the energy to peel it off the crystal", "method": {"name": "r²SCAN+rVV10", "program": "dft", "known_error": "In our tests its exfoliation energies lay within the wide scatter of measurements for three crystals and 35% under the one measurement for a fourth, and of gapless layers only graphene has been compared, whose work function it put 0.3 eV too low."}, "notes": ["Energies are for each Å² that the layer has in the crystal.", "The layer's values leave out spin–orbit coupling.", "The shortest contact between the crystal's layers is Te–Te.", "The layer was relaxed with about 14 Å of vacuum between its images, keeping its symmetry, and wasn't tested for distortions or unstable vibrations. Its cell is converged to about 0.3% by its stress, with any steps made between relaxations in fixed cells.", "The space group and the ground state are the bulk crystal's, as are the sizes of the errors in the later notes, though their warnings about the method hold for the layer too."], "caution": "Some of these results are doubtful; see the notes after them.", "structure": {"free_layer": {"layer_group_in_its_standard_setting": "p-3m1", "cell": {"a": 7.817, "b": 7.817, "gamma": 120.0}, "columns": ["element", "x", "y", "height_Å"], "atoms": [["Pt", 0.0, 0.5, 0.0], ["Pt", 0.5, 0.0, 0.0], ["Pt", 0.5, 0.5, 0.0], ["Ir", 0.0, 0.0, 0.0], ["Te", 0.3294, 0.1647, -1.44], ["Te", 0.8353, 0.1647, -1.44], ["Te", 0.8353, 0.6706, -1.44], ["Te", 0.3333, 0.6667, -1.425], ["Te", 0.6667, 0.3333, 1.425], ["Te", 0.1647, 0.3294, 1.44], ["Te", 0.1647, 0.8353, 1.44], ["Te", 0.6706, 0.8353, 1.44]], "relaxed_in": "r²SCAN+rVV10"}, "bulk_crystal": {"cell": {"a": 10.624, "b": 8.051, "c": 8.77, "beta": 127.35}, "sites": [["Pt", "2a", 0, 0, 0], ["Pt", "4f", 0.25, 0.25, 0.5], ["Ir", "2b", 0, 0.5, 0], ["Te", "4i", 0.2091, 0, 0.6712], ["Te", "4i", 0.293, 0, 0.3334], ["Te", "8j", 0.0455, 0.2538, 0.8365]], "relaxed_in": "r²SCAN+rVV10", "starting_structure": "a guess, made by putting other elements into another crystal's structure, and relaxing or resizing it with learned potentials"}}, "values": {"exfoliation_energy_meV_per_Å2": 36.4, "exfoliation_energy_meV_per_atom": 170, "exfoliation_energy_from_a_better_stacking_meV_per_Å2": 36.7, "layer_band_gap_eV": 0.0, "layer_states_at_fermi_level_per_eV_per_atom": 0.32, "layer_work_function_eV": 5.06, "layer_magnetic_order": "none", "layer_thickness_between_outermost_nuclei_Å": 2.88, "layer_strain_when_freed_percent": -2.9, "layer_spacing_in_the_crystal_Å": 5.31, "shortest_contact_between_layers_Å": 3.46}, "ground_state": {"method": "r²SCAN+rVV10", "program": "dft", "energy_above_hull_meV_per_atom": 0, "magnetic_order": "none"}, "notes_on_the_results": {"notes": ["By an estimate from runs of rigid layers, the crystal would gain 0.3 meV/Å² by sliding its layers to another stacking."]}, "run_times": {"this_property": ["r²SCAN+rVV10 single point, 14 runs (12 atoms): from 11 s (49 k-points, cell with vacuum) to 57 s (637 k-points) on 16 vCPUs (AMD EPYC), summing to 9.2 min.", "r²SCAN+rVV10 single point (12 atoms, 49 k-points, cell with vacuum): 23 s on 4 vCPUs (AMD EPYC).", "r²SCAN+rVV10 relaxation in a fixed cell, 5 runs (12 atoms, 49 k-points, cell with vacuum): from 11 s (5 steps) to 18 s (7 steps) on 16 vCPUs (AMD EPYC), summing to 69 s.", "r²SCAN+rVV10 single point with band energies (12 atoms, 49 k-points, bands at 51 k-points, cell with vacuum): 23 s on 16 vCPUs (AMD EPYC).", "Together these used 2.9 vCPU-hours."]}}